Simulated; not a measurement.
{"formula": "Li6Nd(BO3)3", "space_group": "P2_1/c", "property": "effective masses", "method": {"name": "r²SCAN without spin–orbit coupling or phonons, as the bare bands' conductivity masses, averaged over each edge's carriers at 300 K", "program": "Our DFT code and BoltzTraP2 26.3.1", "known_error": "We have no test with 4f electrons in the core, and in our tests against HSE06 with spin–orbit coupling, r²SCAN's mean masses were 8% off for the electrons of 12 semiconductors and 13% off for the holes of nine, which were mostly too light."}, "notes": ["A carrier's mass is the harmonic mean over directions.", "The distance to the next band is the least at one k-point, among the states within 0.1 eV of the edge.", "Real 4f levels, which are left out, can lie within the gap, and then take the place of a band edge.", "The remaining notes are on the crystal's structure and ground state.", "Nd is calculated as trivalent, with its 4f electrons held in the core, so their moment and levels are left out. Its PAW file is pslibrary's, regenerated with an added f projector that was set by agreement with VASP.", "The gap in r²SCAN is usually too narrow, but the 4f levels that are left out, above all Pr's and Tb's, can really lie inside a wide gap, and make the real one narrower still."], "structure": {"cell": {"a": 7.275, "b": 16.527, "c": 6.746, "beta": 105.52}, "sites": [["Li", "4e", 0.0469, 0.0295, 0.1704], ["Li", "4e", 0.0564, 0.7029, 0.0523], ["Li", "4e", 0.1925, 0.5341, 0.0551], ["Li", "4e", 0.2119, 0.2052, 0.8681], ["Li", "4e", 0.3598, 0.0504, 0.9221], ["Li", "4e", 0.4282, 0.0028, 0.3249], ["Nd", "4e", 0.4193, 0.6893, 0.8483], ["B", "4e", 0.0559, 0.6129, 0.6869], ["B", "4e", 0.2097, 0.1183, 0.4963], ["B", "4e", 0.4172, 0.6335, 0.3385], ["O", "4e", 0.0343, 0.086, 0.4112], ["O", "4e", 0.0692, 0.6953, 0.7213], ["O", "4e", 0.1068, 0.0753, 0.9247], ["O", "4e", 0.2183, 0.5668, 0.7704], ["O", "4e", 0.2324, 0.1997, 0.5497], ["O", "4e", 0.3416, 0.6821, 0.1692], ["O", "4e", 0.3738, 0.0713, 0.5366], ["O", "4e", 0.4174, 0.5518, 0.3242], ["O", "4e", 0.4987, 0.172, 0.9759]], "relaxed_in": "r²SCAN", "starting_structure": "a calculated one from the Materials Project"}, "values": {"electron_mass_mₑ": 0.73, "electron_masses_by_direction_mₑ": {"at 11° from [10−1]": 0.53, "at 6° from [101]": 0.78, "along b": 1.1}, "electron_density_of_states_mass_mₑ": 0.74, "effective_density_of_conduction_states_at_300_K_per_cm3": 1.6e+19, "conduction_bottom_at": "Γ", "distance_to_the_next_conduction_band_eV": 0.06, "hole_mass_mₑ": 2.3, "hole_masses_by_direction_mₑ": {"along b": 1.4, "at 9° from the normal to the bc plane": 2.6, "at 9° from c": 5.4}, "hole_density_of_states_mass_mₑ": 2.5, "effective_density_of_valence_states_at_300_K_per_cm3": 9.8e+19, "valence_top_at": "Γ", "distance_to_the_next_valence_band_eV": 0.01}, "ground_state": {"method": "r²SCAN", "program": "our DFT code", "energy_above_hull_meV_per_atom": 6, "magnetic_order_without_4f_moments": "none"}, "run_times": {"this_property": ["Our DFT code, r²SCAN single point with band energies, 6 runs (76 atoms, 12 k-points): from 30 s (bands at 30 k-points) to 2.2 min (bands at 320 k-points) on 16 vCPUs (AMD EPYC), summing to 8.8 min.", "BoltzTraP2, band interpolation and Boltzmann transport (76 atoms, 11 bands, 562 irreducible k-points): 13 s on 4 vCPUs (AMD EPYC).", "Together these used 2.4 vCPU-hours."]}}